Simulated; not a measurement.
{"what": "Modifying a surface, as before an etch: added HF, on bare diamond(100), with symmetric dimers (2×1)", "coverage": "8 HF molecules in the cell, which is 7.9 per nm², or 1/2 for each (1×1) cell of the unreconstructed face", "series": "The coverage changes, through 1, 4, 8, 12 and 16 in the cell.", "method": "Plane-wave PAW DFT in our DFT code, with a smooth cutoff centred on 570 eV, a Γ-centred 3×3 mesh, a dipole correction, and Gaussian smearing of 0.02 eV, extrapolated to zero. Slabs and gases were relaxed in r²SCAN+rVV10. RPBE, rev-vdW-DF2 and HSE06 are single points on the r²SCAN+rVV10 structures and lattice, and of those only rev-vdW-DF2 has dispersion. The cell keeps the untreated lattice, so a modified layer can be strained. Energies have no zero-point, thermal or spin–orbit terms, and none is a barrier. Each slab's energy had a search for lower electronic states, spin-polarised ones included (a lighter one in HSE06). Each gas is the lowest of a few shapes, in each functional's own lowest spin, which needn't be the measured ground state.", "starting_surface": "C₁₂₈H₁₆, over 101.2 Å². The slab was cut from the bulk crystal, with 8 atomic layers and a back of H-ended dimers. The lowest 3 layers and their H are held. In r²SCAN+rVV10 this slab is slightly lower with weak magnetic moments, which may be an artefact of the functional.", "search": "Basin hopping with short anneals, on the learned potentials PET-MAD-XS and PET-MAD-S (1.6), which have no spin, tried 23,940 structures, with the added atoms on the surface, in its bonds and beneath it. The lowest structures from other starting surfaces and with other added elements were also tried here, first on a learned potential. The surface's own atoms could move, but none was added or lost. A structure didn't count if a molecule had come off (but for a hydride that hydrogen bonds hold), if two like added atoms had bonded, if one lay among the held atoms, or if it stood over 6 Å above the starting top. DFT calculated 16 of them and relaxed 8, with PET-MAD-S choosing the optimiser's steps. The lowest in this cell needn't be the real surface's form, nor one that it can reach.", "known_errors": "This kind's check against measurements passed for structures, and missed for energies and levels. In r²SCAN+rVV10, 25 bond lengths of adatoms on metals, Si and Ge were off by a mean 1.3% (0.03 Å), and the commonest site was right in all 30 layers, though for I on Ni(100) the lowest structure was a rebuilt one, and not the measured overlayer. It overbound H, O, Cl and I on metals by a mean 12% of the bond to the free atom (0.41 eV in 14 cases, against a mark of 8%), and by 28% in the four with a halogen. On those 14, rev-vdW-DF2 erred by 12% and RPBE by 5%. They take the lowest calculated coverage, which can be below the measured one. In r²SCAN+rVV10, eight changes of a work function, ionisation energy or electron affinity were off by a mean 38% (0.51 eV, against a mark of 25%), and 11 of 12 measured signs were right. The largest error was 87% (2.6 eV), for O on diamond, where the search found a rebuilt layer that the real surface needn't have. No binding energy was checked on a semiconductor. Against nine measured enthalpies of reactions among main-group gases, the bare electronic energies were off by a mean 2% (0.16 eV) in r²SCAN+rVV10, 8% in RPBE, 5% in rev-vdW-DF2 and 2% in HSE06. Against four of tungsten's fluorides, which also lack spin–orbit coupling, r²SCAN+rVV10 overbound by a mean 7% (0.9 eV). Removal energies haven't been checked against measurements, and aren't etch rates. They can jump by several eV between coverages, with how well the hole heals. Of about 1,600 whose remaining atoms another calculation also reached, a fifth were over 10% lower with the rest in its lowest known form. RPBE's removal energies can be far below the others'. In one test each on Si, TiN and HfO₂, relaxing the slabs in RPBE at its own volume raised them by 1, 5 and 19% (up to 0.65 eV), which closed under a fifth of that difference. A second search, twice as hard and from another seed, ended over 0.05 eV a cell above or below the first in 3 of 78 plain overlayers, and in 33 of 76 rebuilt layers. Those 33 differed by a median 3% of the mean reaction energy (0.04 eV), and four by over 10%. On the same structures and one k-point, VASP differed from our DFT code by a mean 0.7% in both 173 reaction energies (0.01 eV) and 100 removal energies (0.03 eV).", "lowest_structure_in_r²SCAN+rVV10": "The added atoms lie on the surface, and break none of its back bonds. Still whole: 0 of the 8 HF.", "reaction_energies_eV (negative is downhill)": [{"reaction": "HF(g) → HF(surface, split or whole)", "mean_from_the_starting_surface": {"r²SCAN+rVV10": -3.29, "RPBE": -2.66, "rev-vdW-DF2": -3.05, "HSE06": -3.15}, "methods_on_its_sign": "they agree", "mean_from_4_to_8_in_the_cell": {"r²SCAN+rVV10": -3.28, "RPBE": -2.59, "rev-vdW-DF2": -3.02, "HSE06": -3.1}}], "taking_off_an_atom": {"about": "The energy to take one atom of the surface into the gas, alone or with ligands from within 5 Å. PET-MAD-S ranked up to 12 unlike atoms that have enough within that reach, mostly with only their own and the nearest others, and DFT relaxed what the easiest of those left behind. That had no further search, so each value is an upper bound on its reaction's energy in this cell. A lone atom was taken from a modified site. Bonds and moves are net changes, since a like atom can drop into the hole. Only these products were tried.", "from_this_surface": [{"leaves_as": "CF(g)", "its_unpaired_electrons_in_r²SCAN+rVV10": 1, "energy_eV": {"r²SCAN+rVV10": 9.17, "RPBE": 8.24, "rev-vdW-DF2": 9.14, "HSE06": 9.42}, "methods_on_the_sign": "they agree", "bonds_cut": {"C–C": 3}, "its_ligands": "It had 1 of its 1 ligand already.", "atoms_tried": 4, "largest_move_of_the_rest_Å": 0.36}, {"leaves_as": "CF₂(g)", "its_unpaired_electrons_in_r²SCAN+rVV10": 0, "energy_eV": {"r²SCAN+rVV10": 8.45, "RPBE": 7.34, "rev-vdW-DF2": 8.4, "HSE06": 8.54}, "methods_on_the_sign": "they agree", "bonds_cut": {"C–C": 3, "C–H": 1, "C–F": 2}, "net_bonds_gained_by_the_rest": {"C–H": 1}, "its_ligands": "It had none of its 2 ligands, and took 2 from other atoms.", "atoms_tried": 4, "largest_move_of_the_rest_Å": 2.46}, {"leaves_as": "CF₄(g)", "its_unpaired_electrons_in_r²SCAN+rVV10": 0, "energy_eV": {"r²SCAN+rVV10": 8.37, "RPBE": 7.17, "rev-vdW-DF2": 8.45, "HSE06": 8.27}, "methods_on_the_sign": "they agree", "bonds_cut": {"C–C": 3, "C–H": 1, "C–F": 4}, "net_bonds_gained_by_the_rest": {"C–H": 1}, "its_ligands": "It had none of its 4 ligands, and took 4 from other atoms.", "atoms_tried": 4, "largest_move_of_the_rest_Å": 2.27}], "from_the_starting_surface": [{"leaves_as": "C(g)", "its_unpaired_electrons_in_r²SCAN+rVV10": 2, "energy_eV": {"r²SCAN+rVV10": 9.87, "RPBE": 9.75, "rev-vdW-DF2": 10.45, "HSE06": 10.34}, "methods_on_the_sign": "they agree", "bonds_cut": {"C–C": 3}, "atoms_tried": 3, "largest_move_of_the_rest_Å": 0.55, "doubts": ["Some of these results are doubtful; see the notes after them."], "notes_on_the_results": {"doubts": ["In r²SCAN+rVV10 the program warned of: unconfirmed state.", "In RPBE the program warned of: unconfirmed state.", "In rev-vdW-DF2 the program warned of: unconfirmed state."]}}]}, "the_modified_layer": {"about": "All in r²SCAN+rVV10, as means over each group. For the surface's own atoms, two numbers are the values before and after the modification. Bonds are judged by distance. A back bond joins two of the starting surface's atoms, other than H and terminal groups, and counts as broken once it's 25% longer or another atom has gone into it. ICOHP (more negative for a stronger covalent bond, and not a bond energy) and the bond order ICOBI come from our DFT code's own, still provisional projection, and compare only between bonds of the same elements. Bader's charges are left out where their basins are in doubt. Löwdin's depend on the projection, and show only trends.", "added_atoms": [{"atoms": "8 F, bonded to 1 C", "height_over_those_Å": 1.27, "Bader_charge_e": -0.68, "Löwdin_charge_e": -0.28, "F–C": {"length_Å": 1.383, "ICOHP_eV": -11.76, "ICOBI": 0.87}}, {"atoms": "8 H, bonded to 1 C", "height_over_those_Å": 1.01, "Bader_charge_e": 0.08, "Löwdin_charge_e": 0.22, "H–C": {"length_Å": 1.088, "ICOHP_eV": -8.45, "ICOBI": 0.9}}], "lowest_and_highest_added_atom_over_the_starting_top_Å": [1.1, 1.35], "mean_distance_to_the_nearest_like_added_atom_Å": {"H": 3.48, "F": 3.43}, "the_surface's_atoms": [{"atoms": "8 C, bonded to 1 F of the added atoms", "rise_Å": 0.08, "Bader_charge_e": [-0.04, 0.57], "change_of_Löwdin_charge_e": 0.32, "size_of_the_Hirshfeld_moment_μB": [0.26, 0], "back_bonds_an_atom": {"before": 3.0, "kept": 3.0}, "kept_back_bonds": {"to": "C", "length_Å": [1.469, 1.56], "ICOHP_eV": [-12.84, -10.33], "ICOBI": [1.185, 0.941]}}, {"atoms": "8 C, bonded to 1 H of the added atoms", "rise_Å": 0.1, "Bader_charge_e": [-0.04, 0.01], "change_of_Löwdin_charge_e": -0.17, "size_of_the_Hirshfeld_moment_μB": [0.26, 0], "back_bonds_an_atom": {"before": 3.0, "kept": 3.0}, "kept_back_bonds": {"to": "C", "length_Å": [1.469, 1.564], "ICOHP_eV": [-12.84, -10.14], "ICOBI": [1.185, 0.951]}}], "broken_back_bonds_in_the_cell": 0, "the_cell's_net_and_summed_absolute_moments_μB": {"before": [0.0, 4.2]}}, "levels_eV": {"about": "The edges are the highest filled and lowest empty levels on the mesh, from the vacuum over the top face. The whole slab's are often states of its untreated back, so the upper half's take only levels with a third or more of their weight above about the starting slab's middle, and can jump by 1 eV or more as a level crosses that share. They are a thin slab's, which may be surface states, and aren't the bulk's ionisation energy or electron affinity.", "edges": {"r²SCAN+rVV10": {"before": {"whole_slab": [-5.97, -4.09], "upper_half": [-5.97, -4.09]}, "after": {"whole_slab": [-6.69, -2.78], "upper_half": [-6.69, -1.23]}}, "HSE06": {"before": {"whole_slab": [-6.35, -3.8], "upper_half": [-6.35, -3.8]}, "after": {"whole_slab": [-7.29, -3.02], "upper_half": [-7.29, "none near the gap"]}}}, "rise_of_the_vacuum_level_over_the_held_atoms'_potential": {"r²SCAN+rVV10": -0.28, "RPBE": -0.35, "rev-vdW-DF2": -0.37, "HSE06": -0.22}}, "other_structures": {"others_that_r²SCAN+rVV10_relaxed_to_within_0.01_to_0.2_eV_a_cell": 1, "some_with_other_sites_or_bonds (which needn't be the next lowest)": [{"r²SCAN+rVV10_energy_above_this_one_eV_a_cell": 0.55, "added_atoms": "8 F bonded to 1 C; 8 H bonded to 1 C. Broken bonds of the surface's own: 8. New ones: 8."}]}, "structure": {"about": "Relaxed in r²SCAN+rVV10, in Cartesian Å, and without its 64 deepest atoms.", "cell": [[10.062, 0.0, 0.0], [0.0, 10.062, 0.0], [0.0, 0.0, 27.0]], "added": ["F 5.03 3.87 10.38", "F 0.00 3.87 10.38", "F 5.03 8.90 10.38", "F 0.00 8.90 10.38", "F 7.55 6.21 10.36", "F 7.55 1.17 10.36", "F 2.52 6.21 10.36", "F 2.52 1.17 10.36", "H 7.55 3.72 10.15", "H 2.52 3.72 10.15", "H 2.52 8.76 10.15", "H 7.55 8.76 10.15", "H 5.03 1.33 10.13", "H 0.00 1.33 10.13", "H 0.00 6.36 10.13", "H 5.03 6.36 10.13"], "others": ["C 7.55 3.34 9.13", "C 2.52 3.34 9.13", "C 7.55 8.37 9.13", "C 2.52 8.37 9.13", "C 0.00 1.73 9.12", "C 5.03 6.76 9.12", "C 5.03 1.73 9.12", "C 0.00 6.76 9.12", "C 0.00 3.34 9.11", "C 5.03 3.34 9.11", "C 0.00 8.37 9.11", "C 5.03 8.37 9.11", "C 7.55 1.73 9.09", "C 7.55 6.77 9.09", "C 2.52 6.77 9.09", "C 2.52 1.73 9.09", "C 6.29 3.71 8.32", "C 8.80 3.71 8.32", "C 1.26 3.71 8.32", "C 3.77 3.71 8.32", "C 6.29 8.75 8.32", "C 3.77 8.75 8.32", "C 8.80 8.75 8.32", "C 1.26 8.75 8.32", "C 6.29 6.40 8.29", "C 6.29 1.37 8.29", "C 8.81 6.40 8.29", "C 8.81 1.37 8.29", "C 1.25 1.37 8.29", "C 1.25 6.40 8.29", "C 3.78 1.37 8.29", "C 3.78 6.40 8.29", "C 6.29 5.04 7.50", "C 8.80 5.04 7.50", "C 1.26 5.04 7.50", "C 3.77 5.04 7.50", "C 6.29 0.01 7.50", "C 8.80 0.01 7.50", "C 3.77 0.01 7.50", "C 1.26 0.01 7.50", "C 6.29 2.56 7.31", "C 3.77 2.56 7.31", "C 6.29 7.59 7.31", "C 8.80 2.56 7.31", "C 1.26 2.56 7.31", "C 8.80 7.59 7.31", "C 1.26 7.59 7.31", "C 3.77 7.59 7.31", "C 5.03 5.04 6.58", "C 7.55 5.04 6.58", "C 2.52 5.04 6.58", "C 0.00 5.04 6.58", "C 5.03 0.01 6.58", "C 7.55 0.01 6.58", "C 2.52 0.01 6.58", "C 0.00 0.01 6.58", "C 5.03 2.56 6.46", "C 7.55 2.56 6.46", "C 2.52 2.56 6.46", "C 5.03 7.59 6.46", "C 7.55 7.59 6.46", "C 0.00 2.56 6.46", "C 2.52 7.59 6.46", "C 0.00 7.59 6.46", "C 7.55 6.29 5.68", "C 2.52 6.29 5.68", "C 7.55 1.26 5.68", "C 2.52 1.26 5.68", "C 5.03 6.29 5.68", "C 0.00 6.29 5.68", "C 5.03 1.26 5.68", "C 0.00 1.26 5.68", "C 5.03 3.82 5.57", "C 0.00 3.81 5.57", "C 5.03 8.85 5.57", "C 7.55 3.82 5.57", "C 0.00 8.85 5.57", "C 2.52 3.82 5.57", "C 7.55 8.85 5.57", "C 2.52 8.85 5.57"]}, "run_times": ["r²SCAN+rVV10 relaxation of the starting surface in our DFT code, with other functionals' single points (144 atoms): 2,129 s on 16 vCPUs (AMD EPYC).", "r²SCAN+rVV10 relaxations of a gas in our DFT code, with other functionals' single points, 5 runs (1 to 5 atoms): 85 to 1,851 s each on 8 vCPUs (AMD EPYC).", "relaxations with the treatment undone, on the learned potential PET-MAD-S (1.6): 45 s on 16 vCPUs (AMD EPYC 9755).", "r²SCAN+rVV10 relaxations of the surfaces that products leave behind, in our DFT code, with other functionals' single points, 2 runs (143 to 158 atoms): 2,890 to 5,588 s each on 16 vCPUs (AMD EPYC).", "HSE06 single points in our DFT code, from r²SCAN+rVV10's states (143 atoms): 88 s on one H200.", "basin hopping on the learned potentials PET-MAD-XS and PET-MAD-S (1.6), 2 runs (160 atoms): 6,330 to 11,136 s each on 16 vCPUs (AMD EPYC, Intel Xeon).", "r²SCAN+rVV10 relaxations of a coverage's candidates in our DFT code, with other functionals' single points (160 atoms): 4,873 s on 16 vCPUs (Intel Xeon).", "relaxations with a learned potential, and not DFT (160 atoms): 2 s on one shared H100.", "HSE06 single points in our DFT code, from r²SCAN+rVV10's states (158 atoms): 151 s on one H100.", "a look for atoms to remove, on the learned potential PET-MAD-S (1.6): 60 s on 16 vCPUs (AMD EPYC 9755)."]}